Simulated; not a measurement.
{"formula": "ScFe4Sn", "space_group": "F-43m", "property": "relaxed structure and formation energy", "method": {"name": "r²SCAN", "program": "dft", "known_error": "On magnetic metals in our tests, it missed measured formation enthalpies by 0.08 eV per atom and volumes by 2% on average. Its competing phases and elements may have used any of our builds. Put on one zero, their energies agreed within 0.13 meV per atom in nine of ten, but about one magnetic run in fifty ended in another state."}, "notes": ["A learned potential took the relaxation's first steps, and DFT finished it. No distortion of lower symmetry was looked for, except any that an order of spins or orbitals brings, so the crystal may be unstable against one.", "The values with spin–orbit coupling rest on a further run, with no atom moved and the spins started along c. All the others leave it out.", "The hull is built from a list of measured and predicted phases of these elements, in the same method. Most of those were relaxed by a learned potential and then loosely by DFT, which in a few left the potential's cell as it was.", "In our tests the cohesive energies of 22 transition metals missed by 0.4 eV per atom on average, and a compound carries its elements' errors in proportion.", "The states at the Fermi level are averaged over about 0.1 eV.", "The formation energy is relative to hcp Sc (ferromagnetic in r²SCAN, unlike the real metal; the moments lower that metal by about 40 meV per Sc atom), ferromagnetic bcc Fe and grey Sn.", "Our list of phases has no other structure of this formula, so none was compared.", "r²SCAN puts the magnetic metals Cr, Fe and Co too low in energy beside many of their compounds, so one that has been made can seem unstable, most of all where that element is among its competing phases. In our tests, the formation energies of CoSb, Co₂P, Zr₂Co, HfCo₂, FeGe, FeSi and Cr₃Si lay about 0.1 to 0.2 eV per atom above measured ones, but those of Pt's alloys with Cr or Fe (CrPt₃, FePt, FePt₃ and Fe₃Pt) lay about as far below. r²SCAN puts grey tin, the reference for Sn, about 0.1 eV per atom too far below white tin, the metal (against the real difference in Mehl et al., arXiv:2010.07168). So a metal's formation energy can be about 0.1 eV too high for each Sn atom, as our fit to measured intermetallics also finds, with a wide scatter. That changes its energy above the hull only where elemental Sn is a competing phase.", "r²SCAN can give a metal moments that are too large, or that the real one lacks, and can choose the wrong order."], "values": {"formation_energy_eV_per_atom": -0.112, "energy_above_hull_meV_per_atom": 120, "cohesive_energy_eV_per_atom": 4.44, "band_gap_eV": 0.0, "states_at_fermi_level_per_eV_per_atom": 1.24, "unenhanced_sommerfeld_coefficient_mJ_per_K2_per_mol_of_atoms": 2.92, "density_g_per_cm3": 7.18, "volume_Å3_per_atom": 14.92, "magnetic_order": "ferromagnetic", "kind_of_order_is_decided_in_this_method": true, "net_moment_μB_per_formula_unit": 9.96, "formation_energy_with_spin_orbit_eV_per_atom": -0.111, "band_gap_with_spin_orbit_eV": 0.0, "states_at_fermi_level_with_spin_orbit_per_eV_per_atom": 1.18, "dimensions_of_bonding": 3, "is_polar": false, "nearest_neighbours_Å": {"Fe–Fe": 2.49, "Sc–Fe": 2.94, "Fe–Sn": 2.95}, "neighbours": {"Sc": "12 Fe at 2.94 Å and 4 Sn at 3.07 Å", "Fe": "6 Fe (3 at 2.49 and 3 at 2.53 Å), 3 Sc at 2.94 Å and 3 Sn at 2.95 Å [icosahedron]", "Sn": "12 Fe at 2.95 Å and 4 Sc at 3.07 Å"}, "lowest_mixture_of_other_formulas": [{"formula": "Fe", "share_of_atoms": 0.667}, {"formula": "ScSn", "space_group": "I4_1/amd", "share_of_atoms": 0.333, "formation_energy_eV_per_atom": -0.695, "structure_is_by_analogy": true}], "energy_above_that_mixture_meV_per_atom": 120}, "structure": {"cell": {"a": 7.101}, "sites": [["Sc", "4a", 0, 0, 0], ["Fe", "16e", 0.626, 0.626, 0.626], ["Sn", "4c", 0.25, 0.25, 0.25]], "relaxed_in": "r²SCAN", "before_relaxation": {"source": "a calculated one from the Alexandria database", "space_group": "F-43m", "cell": {"a": 6.962}, "sites": [["Sc", "4a", 0, 0, 0], ["Fe", "16e", 0.6247, 0.6247, 0.6247], ["Sn", "4c", 0.25, 0.25, 0.25]]}}, "notes_on_the_results": {"notes": ["The relaxed crystal is itself among the listed phases, one built by analogy with a form of ScNi₄Sn."]}, "run_times": {"relaxation_and_ground_state": ["The learned potential PET-OMat, first guess at the structure, which DFT may not use (6 atoms): 9 s on 4 vCPUs (AMD EPYC).", "r²SCAN single point, 2 runs (6 atoms, spin-polarised): 13 s (5×5×5 k-mesh) and 21 s (8×8×8 k-mesh, light settings) on 4 vCPUs (AMD EPYC).", "r²SCAN relaxation (6 atoms, 8×8×8 k-mesh, spin-polarised, 6 steps): 24 s on 4 vCPUs (Intel Xeon).", "r²SCAN relaxation, 6 runs (12 atoms, spin-polarised): from 17 s (256 k-points, 5 steps) to 48 s (216 k-points, 9 steps) on 16 vCPUs, summing to 2.8 min.", "r²SCAN single point, 8 runs: from 4 s (6 atoms, 8×8×8 k-mesh, light settings) to 32 s (12 atoms, 256 k-points, spin-polarised, light settings) on 4 vCPUs, summing to 2.5 min.", "r²SCAN single point, 2 runs (12 atoms, spin-polarised): 13 s (512 k-points) and 17 s (256 k-points, light settings) on 16 vCPUs (AMD EPYC).", "r²SCAN single point with band energies (6 atoms, 1,024 k-points, bands at 96 k-points, spin-polarised): 33 s on 4 vCPUs (Intel Xeon).", "r²SCAN single point with density of states (6 atoms, 6×6×6 k-mesh, 12×12×12 k-mesh for the density of states, spin-polarised): 15 s on 4 vCPUs (AMD EPYC).", "r²SCAN+SOC single point with density of states (6 atoms, 6×6×6 k-mesh, 12×12×12 k-mesh for the density of states): 21 s on 16 vCPUs (AMD EPYC).", "Together these used 76 vCPU-minutes."]}}